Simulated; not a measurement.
{"formula": "C12H12CdCl2N4", "space_group": "P-1", "property": "effective masses", "method": {"name": "r²SCAN+rVV10 without spin–orbit coupling or phonons, as the bare bands' conductivity masses, averaged over each edge's carriers at 300 K", "program": "The DFT code and BoltzTraP2 26.3.1"}, "notes": ["A carrier's mass is the harmonic mean over directions.", "The distance to the next band is the least at one k-point, among the states within 0.1 eV of the edge.", "Values are capped at 50 mₑ. A heavier mass is only rough, and the interpolation's noise can make it far too light.", "Coordinates of k are in the reciprocal axes of the conventional cell.", "The remaining notes are on the crystal's structure and ground state.", "In a crystal of molecules, the gap in r²SCAN+rVV10 was typically 35 to 45% narrower than by G₀W₀ in our tests."], "values": {"electron_mass_mₑ": 3.2, "electron_masses_by_direction_mₑ": {"at 11° from the normal to the ab plane": 1.6, "at 2° from a": 3.7, "normal to the ac plane": 23}, "electron_density_of_states_mass_mₑ": 3.4, "effective_density_of_conduction_states_at_300_K_per_cm3": 1.6e+20, "conduction_bottom_at": "zone-boundary point k = (0.5, 0, 0)", "distance_to_the_next_conduction_band_eV": 0.36, "hole_mass_mₑ": 6.3, "hole_masses_by_direction_mₑ": {"at 5° from a": 2.5, "at 10° from the normal to the ab plane": 13, "at 3° from the normal to the ac plane": "over 50"}, "hole_density_of_states_mass_mₑ": 8.0, "effective_density_of_valence_states_at_300_K_per_cm3": 5.7e+20, "valence_top_at": "zone-boundary point k = (0.5, 0, 0)", "distance_to_the_next_valence_band_eV": 0.03}, "structure": {"cell": {"a": 7.78, "b": 9.858, "c": 9.965, "alpha": 92.88, "beta": 115.2, "gamma": 106.98}, "sites": [["Cd", "2i", 0.2279, 0.1644, 0.0191], ["C", "2i", 0.2081, 0.259, 0.5785], ["C", "2i", 0.2195, 0.4452, 0.7728], ["C", "2i", 0.2252, 0.3026, 0.7211], ["C", "2i", 0.2391, 0.4827, 0.926], ["C", "2i", 0.2404, 0.1284, 0.5807], ["C", "2i", 0.2574, 0.0349, 0.4693], ["C", "2i", 0.2567, 0.622, 0.1165], ["C", "2i", 0.2684, 0.4878, 0.1527], ["C", "2i", 0.2645, 0.7295, 0.2172], ["C", "2i", 0.292, 0.458, 0.2932], ["C", "2i", 0.2856, 0.6975, 0.3562], ["C", "2i", 0.3004, 0.5649, 0.3939], ["N", "2i", 0.239, 0.6144, 0.9726], ["N", "2i", 0.2563, 0.4033, 0.0313], ["N", "2i", 0.2601, 0.2023, 0.8048], ["N", "2i", 0.2679, 0.0977, 0.7168], ["H", "2i", 0.0789, 0.4571, 0.6909], ["H", "2i", 0.1168, 0.9437, 0.4027], ["H", "2i", 0.178, 0.3155, 0.486], ["H", "2i", 0.2941, 0.0967, 0.3916], ["H", "2i", 0.2323, 0.6945, 0.9124], ["H", "2i", 0.2571, 0.8331, 0.1889], ["H", "2i", 0.3007, 0.011, 0.7577], ["H", "2i", 0.3048, 0.3556, 0.3219], ["H", "2i", 0.2926, 0.7762, 0.4396], ["H", "2i", 0.3401, 0.5308, 0.7649], ["H", "2i", 0.3215, 0.5481, 0.5057], ["H", "2i", 0.3768, -0.0084, 0.5293], ["Cl", "2i", 0.0537, 0.8874, 0.8951], ["Cl", "2i", 0.4427, 0.8244, 0.7713]], "relaxed_in": "r²SCAN+rVV10", "starting_structure": "a measured one from the Crystallography Open Database"}, "ground_state": {"method": "r²SCAN+rVV10", "program": "dft", "energy_above_hull_meV_per_atom": 172, "magnetic_order": "none"}, "notes_on_the_results": {"notes": ["Holes, whose edge lies at the zone-boundary point k = (0.5, 0, 0): 2.54 mₑ at 5° from a, 13.4 at 10° from the normal to the ab plane and 200 at 3° from the normal to the ac plane, with a harmonic mean of 6.33. Their density-of-states mass, with all bands and valleys, is 8.01 mₑ. At the edge's own wavevector, the next band lies 0.22 eV lower. Among the states within 0.1 eV of the edge, that vertical distance falls to about 0.03 eV.", "The remaining notes are on the crystal's structure and ground state.", "Its volume ends 6% smaller than in the measured structure from which it began. The calculation leaves out thermal and zero-point expansion."], "on_the_method": {"known_error": "We have no test on crystals of molecules or on bands as narrow as its electrons' and holes', whose masses depend strongly on the functional, and whose real carriers often hop as small polarons."}}, "run_times": {"this_property": ["r²SCAN+rVV10 single point with band energies, 6 runs (62 atoms, 18 k-points): from 12 s (bands at 20 k-points) to 77 s (bands at 320 k-points) on 16 vCPUs, summing to 4.3 min.", "BoltzTraP2, band interpolation and Boltzmann transport (62 atoms, 6 bands, 324 irreducible k-points): 4 s on 4 vCPUs (AMD EPYC).", "Together these used 70 vCPU-minutes."]}}